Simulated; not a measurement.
{"formula": "Sc3SeI4Br3", "space_group": "P3m1", "property": "Bader charges", "method": {"name": "r²SCAN+rVV10, with Bader's analysis of the density", "program": "our DFT code", "known_error": "In our tests on over 100 crystals, our DFT code's and VASP's mean charges of an element differed by 0.01 e in the median, and by about 0.3 e at most, in perchlorates, where our DFT code's match a calculation with all the electrons."}, "notes": ["A Bader charge is not an oxidation state: in a salt it's usually smaller, and in an alloy it also counts how the atoms share the space.", "Our own script averages the atoms' charges, and gives any maximum of the density on a bond between two like atoms of a non-metal or metalloid to those atoms.", "The values leave out spin–orbit coupling.", "The remaining notes are on the crystal's structure and ground state.", "The gap of a halide in r²SCAN+rVV10 is typically 25 to 35% too narrow, by our tests.", "With spin–orbit coupling a gap in r²SCAN+rVV10 is usually too narrow, so it needn't be nearer the real one than the gap without."], "values": {"mean_charges_e": {"Sc": 1.83, "Se": -1.08, "I": -0.61, "Br": -0.66}, "mean_basin_volumes_Å3": {"Sc": 10.9, "Se": 36.7, "I": 44.4, "Br": 38.0}}, "structure": {"cell": {"a": 7.98, "c": 6.56}, "sites": [["Sc", "3d", 0.1549, 0.8451, 0], ["Se", "1a", 0, 0, 0.2278], ["I", "1b", "1/3", "2/3", 0.7385], ["I", "3d", 0.5015, 0.4985, 0.2437], ["Br", "3d", 0.8418, 0.1582, 0.763]], "relaxed_in": "r²SCAN+rVV10", "starting_structure": "a calculated one from the Open Quantum Materials Database"}, "ground_state": {"method": "r²SCAN+rVV10", "program": "our DFT code", "energy_above_hull_meV_per_atom": 28, "magnetic_order": "none"}, "run_times": {"this_property": ["Our DFT code, r²SCAN+rVV10 single point with Bader charges (11 atoms, 150 k-points): 68 s on 4 vCPUs (Intel Xeon)."]}}